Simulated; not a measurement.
{"material": "amorphous BeTiO₃ on Si", "family": "amorphous insulators on silicon, germanium and other cubic channels", "design": {"channel": "Si", "host": "Be", "guest": "Ti", "share": 0.5, "nitrogen": 0}, "what": "one periodic stack of amorphous BeTiO₃ and Si(001), with two interfaces", "formula": "Be26Ti26O94Si88", "method": "A stack is periodic, with two abrupt interfaces on Si(001), and has no native oxide, interlayer, hydrogen or fixed charge. The insulator has just enough extra anions to take the electrons of the faces' cut bonds. The insulator was melted and quenched between the faces by the learned potential PET-MAD, with every mass set to 25 u, under restraints that keep the channel whole, its back bonds free of anions, the anions apart and the film unpolarised. Then r²SCAN relaxed it for up to about eight steps at one k-point, with the channel's inner planes held, and lined up the two sides by the potentials at their atoms. The insulator's edges are medians over 6 cells of the glass alone, which PET-MAD quenched and r²SCAN relaxed. They are from PBE0 with 1/ε∞ of exact exchange, in one snapshot of PET-MAD's zero-point and 300 K vibrations. The channel's edges are HSE06's at r²SCAN's lattice, with the valence edge raised as spin–orbit coupling raises r²SCAN's. The code is our DFT code, but for the channel's lattice and spin–orbit shift and the glass's ε∞, which are VASP's.", "check_against_measurements": {"summary": "This method failed its check, against internal photoemission from one group on 12 channels and photoemission from seven groups on silicon. Between channels, a change in the insulator's conduction edge over the channel's valence edge was 0.68 eV off (root mean square), where 0.5 was allowed and predicting no change gives 0.70. A change of insulator was 0.69 eV off for electrons, against 0.64, and 0.87 for holes, against 0.92. Without silica, both were about twice as far off as predicting no change. Against internal photoemission, the conduction edges of insulators other than silica lay 0.5 eV too low on silicon, on average, and 0.5 eV too high on germanium. Barriers for holes were 0.7 eV too high on average, and Al₂O₃'s and HfO₂'s on silicon 0.9 to 2.3 eV too high. Nine of the alloy channels weren't compared, SiGe among them. The channel's gap, which the barrier for electrons subtracts, is unchecked, as are the density, the permittivity and the bonds.", "properties": {}}, "caveats": ["The potential feels no long-range field, and it sets where the ions near the interface end up, and so the interface's dipole. Melting eight pairs again in r²SCAN moved their mean barriers by up to 0.7 eV, and the standard errors leave that out.", "A stack has a gap if r²SCAN gives it over 0.3 eV at its one k-point. The others are averaged in, and the mean is unsound if they are the majority.", "By our own rule, a cell is partly crystallised if its cations' strongest Bragg peak is over half a perfect crystal's. Glassy ones have 0.15 to 0.4 of it, and some lie between.", "The hybrid's gaps of these glasses can miss those of real films by about 2 eV either way. Silica's is 9.9 eV against a measured 8.9 (Afanas'ev and Stesmans, 2000)."], "against_photoemission": "This very pair wasn't compared. In the check's TiO₂ on Si, the barrier for holes is 1.13 eV above one group's measured value. This design may miss by another amount.", "this_stack": {"electron_barrier_ev": 0.237, "hole_barrier_ev": 3.847, "r2scan_gap_at_one_k_point_ev": 0.41}, "mean_of_all_stacks": {"electron_barrier_ev": null, "hole_barrier_ev": null, "percent_with_a_gap": 20.0}, "partly_crystallised": false, "strongest_bragg_peak_of_the_cations": 0.243, "mean_atom_of_the_channel_faces": {"bonds_to_insulator_anions": 2.0, "bonds_to_insulator_cations": 0.0, "bonds_along_the_face": 0.0, "share_with_under_four_bonds": 0.0}, "largest_force_left_ev_angstrom": 0.206, "quench_ps": 14.7, "structure_from_learned_potential": {"lattice_angstrom": [[10.88, 0.0, 0.0], [0.0, 10.88, 0.0], [0.0, 0.0, 30.598]], "sites_fractional": [["Si", 0.9795, 0.9927, 0.4435], ["Si", 0.2678, 0.2769, 0.4383], ["Si", 0.9811, 0.4685, 0.4465], ["Si", 0.2663, 0.7672, 0.4459], ["Si", 0.4695, 0.9815, 0.4502], ["Si", 0.7641, 0.2667, 0.4439], ["Si", 0.4775, 0.4754, 0.4458], ["Si", 0.786, 0.7682, 0.4499], ["Si", 0.1239, 0.3808, 0.3967], ["Si", 0.3768, 0.124, 0.4007], ["Si", 0.1254, 0.8785, 0.402], ["Si", 0.3741, 0.6234, 0.4022], ["Si", 0.6223, 0.3751, 0.4003], ["Si", 0.8709, 0.1278, 0.3985], ["Si", 0.6262, 0.8738, 0.4082], ["Si", 0.8795, 0.6224, 0.4031], ["Si", 0.0003, 0.2492, 0.3548], ["Si", 0.2496, 0.0009, 0.3562], ["Si", 0.0016, 0.7495, 0.3573], ["Si", 0.251, 0.5055, 0.3549], ["Si", 0.5016, 0.2484, 0.3557], ["Si", 0.7449, 0.9967, 0.3575], ["Si", 0.5031, 0.7507, 0.3589], ["Si", 0.7496, 0.5024, 0.357], ["Si", 0.125, 0.125, 0.3111], ["Si", 0.375, 0.375, 0.3111], ["Si", 0.125, 0.625, 0.3111], ["Si", 0.375, 0.875, 0.3111], ["Si", 0.625, 0.125, 0.3111], ["Si", 0.875, 0.375, 0.3111], ["Si", 0.625, 0.625, 0.3111], ["Si", 0.875, 0.875, 0.3111], ["Si", 0.0, 0.0, 0.2667], ["Si", 0.25, 0.25, 0.2667], ["Si", 0.0, 0.5, 0.2667], ["Si", 0.25, 0.75, 0.2667], ["Si", 0.5, 0.0, 0.2667], ["Si", 0.75, 0.25, 0.2667], ["Si", 0.5, 0.5, 0.2667], ["Si", 0.75, 0.75, 0.2667], ["Si", 0.125, 0.375, 0.2222], ["Si", 0.375, 0.125, 0.2222], ["Si", 0.125, 0.875, 0.2222], ["Si", 0.375, 0.625, 0.2222], ["Si", 0.625, 0.375, 0.2222], ["Si", 0.875, 0.125, 0.2222], ["Si", 0.625, 0.875, 0.2222], ["Si", 0.875, 0.625, 0.2222], ["Si", 0.0, 0.25, 0.1778], ["Si", 0.25, 0.0, 0.1778], ["Si", 0.0, 0.75, 0.1778], ["Si", 0.25, 0.5, 0.1778], ["Si", 0.5, 0.25, 0.1778], ["Si", 0.75, 0.0, 0.1778], ["Si", 0.5, 0.75, 0.1778], ["Si", 0.75, 0.5, 0.1778], ["Si", 0.125, 0.125, 0.1333], ["Si", 0.375, 0.375, 0.1333], ["Si", 0.125, 0.625, 0.1333], ["Si", 0.375, 0.875, 0.1333], ["Si", 0.625, 0.125, 0.1333], ["Si", 0.875, 0.375, 0.1333], ["Si", 0.625, 0.625, 0.1333], ["Si", 0.875, 0.875, 0.1333], ["Si", 0.9993, 0.0032, 0.0892], ["Si", 0.2541, 0.2437, 0.0883], ["Si", 0.0002, 0.502, 0.088], ["Si", 0.2471, 0.7493, 0.0889], ["Si", 0.5039, 0.0012, 0.0889], ["Si", 0.745, 0.2514, 0.0898], ["Si", 0.4977, 0.5042, 0.0891], ["Si", 0.7539, 0.7442, 0.0873], ["Si", 0.1214, 0.3664, 0.0468], ["Si", 0.3892, 0.1283, 0.0419], ["Si", 0.1274, 0.8807, 0.0454], ["Si", 0.3642, 0.6187, 0.0439], ["Si", 0.6291, 0.3844, 0.0459], ["Si", 0.8645, 0.1225, 0.0463], ["Si", 0.6253, 0.8718, 0.0453], ["Si", 0.8821, 0.6248, 0.0393], ["Si", 0.9747, 0.2603, 0.0042], ["Si", 0.2848, 0.9734, 0.0031], ["Si", 0.9873, 0.7825, 0.9982], ["Si", 0.2562, 0.4696, 0.0002], ["Si", 0.4894, 0.2891, 0.999], ["Si", 0.7657, 0.9791, 0.9998], ["Si", 0.4816, 0.7595, 0.0045], ["Si", 0.7756, 0.4718, 0.9971], ["O", 0.2779, 0.0651, 0.8716], ["Be", 0.4264, 0.5332, 0.701], ["Be", 0.1957, 0.0605, 0.7356], ["O", 0.4999, 0.4104, 0.8796], ["Be", 0.9023, 0.1911, 0.5691], ["Be", 0.7842, 0.7664, 0.8697], ["Be", 0.544, 0.4657, 0.5342], ["O", 0.5798, 0.7721, 0.6412], ["O", 0.8423, 0.3765, 0.6885], ["O", 0.5784, 0.2301, 0.7318], ["O", 0.037, 0.1805, 0.9656], ["O", 0.3796, 0.8624, 0.9892], ["Ti", 0.5191, 0.325, 0.5997], ["O", 0.1997, 0.5277, 0.6579], ["O", 0.8133, 0.7182, 0.5945], ["O", 0.0484, 0.8675, 0.5402], ["Be", 0.0872, 0.1711, 0.6772], ["O", 0.1108, 0.2319, 0.817], ["Ti", 0.3508, 0.9097, 0.8808], ["O", 0.1841, 0.9544, 0.7022], ["O", 0.2999, 0.649, 0.8114], ["Ti", 0.9268, 0.9809, 0.8532], ["Be", 0.6582, 0.6347, 0.9376], ["Ti", 0.3172, 0.5323, 0.6094], ["O", 0.3273, 0.9523, 0.5855], ["O", 0.7701, 0.4997, 0.7634], ["Be", 0.6998, 0.2411, 0.5361], ["Be", 0.6016, 0.6327, 0.6449], ["Be", 0.6506, 0.8752, 0.6196], ["Ti", 0.2103, 0.2704, 0.6121], ["O", 0.922, 0.8782, 0.7024], ["O", 0.0352, 0.4931, 0.4948], ["O", 0.0534, 0.65, 0.7987], ["O", 0.7547, 0.9676, 0.6346], ["O", 0.7176, 0.5574, 0.6467], ["O", 0.5221, 0.0134, 0.7708], ["Be", 0.2713, 0.8358, 0.7126], ["O", 0.0567, 0.3084, 0.6519], ["O", 0.872, 0.3678, 0.4543], ["O", 0.7665, 0.1634, 0.5724], ["O", 0.3602, 0.8474, 0.7513], ["O", 0.2124, 0.4381, 0.7784], ["Be", 0.5591, 0.314, 0.6927], ["Ti", 0.7147, 0.5397, 0.8143], ["O", 0.0513, 0.7552, 0.9533], ["O", 0.1604, 0.7239, 0.7188], ["O", 0.2022, 0.2863, 0.9123], ["O", 0.0508, 0.0508, 0.8852], ["O", 0.4511, 0.5966, 0.6542], ["Ti", 0.1006, 0.3211, 0.7653], ["O", 0.1914, 0.1215, 0.644], ["O", 0.9741, 0.3021, 0.5457], ["O", 0.8346, 0.9366, 0.5498], ["Ti", 0.8945, 0.3027, 0.8391], ["Ti", 0.8262, 0.0026, 0.6865], ["Be", 0.4446, 0.7481, 0.6526], ["O", 0.5709, 0.2754, 0.9548], ["Ti", 0.0919, 0.1853, 0.5251], ["Ti", 0.2368, 0.9483, 0.6376], ["O", 0.1808, 0.2275, 0.4774], ["O", 0.0325, 0.4708, 0.726], ["O", 0.5395, 0.5716, 0.813], ["O", 0.5154, 0.9197, 0.9077], ["Ti", 0.1367, 0.4409, 0.9021], ["Be", 0.7332, 0.4247, 0.6602], ["Be", 0.9214, 0.2737, 0.6701], ["O", 0.1927, 0.8247, 0.8822], ["Ti", 0.1723, 0.6043, 0.7659], ["O", 0.3833, 0.6156, 0.7374], ["O", 0.1377, 0.1921, 0.726], ["O", 0.3717, 0.378, 0.9882], ["O", 0.0052, 0.0953, 0.5708], ["Be", 0.5999, 0.1003, 0.7446], ["O", 0.4836, 0.0324, 0.5001], ["O", 0.2796, 0.6736, 0.5854], ["O", 0.9899, 0.3797, 0.8791], ["O", 0.8723, 0.8777, 0.9901], ["O", 0.1092, 0.8455, 0.6277], ["O", 0.7183, 0.0271, 0.952], ["O", 0.6241, 0.3557, 0.5519], ["Ti", 0.4119, 0.4636, 0.83], ["O", 0.0822, 0.6203, 0.882], ["O", 0.3703, 0.8705, 0.4569], ["O", 0.5479, 0.703, 0.9612], ["O", 0.8768, 0.3635, 0.9853], ["O", 0.2159, 0.7211, 0.4936], ["O", 0.7129, 0.511, 0.9506], ["O", 0.4673, 0.4051, 0.7119], ["Be", 0.7463, 0.0178, 0.58], ["O", 0.2751, 0.4879, 0.8708], ["Be", 0.0596, 0.7622, 0.9037], ["O", 0.9588, 0.6477, 0.6644], ["O", 0.4543, 0.4794, 0.5747], ["O", 0.8247, 0.6503, 0.8367], ["Ti", 0.8774, 0.7721, 0.5463], ["O", 0.0242, 0.6492, 0.5549], ["O", 0.4864, 0.1694, 0.5846], ["O", 0.9348, 0.4893, 0.6083], ["O", 0.7805, 0.7152, 0.4999], ["O", 0.4016, 0.8848, 0.828], ["O", 0.1758, 0.4357, 0.5802], ["O", 0.6005, 0.7767, 0.7648], ["Be", 0.3904, 0.9638, 0.7821], ["Ti", 0.1612, 0.0758, 0.8267], ["Ti", 0.4481, 0.7216, 0.7765], ["O", 0.4342, 0.3342, 0.7985], ["O", 0.8583, 0.1481, 0.8506], ["Ti", 0.6209, 0.3239, 0.8993], ["O", 0.6712, 0.7183, 0.8978], ["O", 0.5361, 0.5236, 0.4904], ["O", 0.6232, 0.3325, 0.6484], ["O", 0.1758, 0.5039, 0.9571], ["Ti", 0.0431, 0.4903, 0.6648], ["O", 0.9336, 0.1355, 0.6786], ["O", 0.246, 0.0289, 0.9561], ["O", 0.2277, 0.1974, 0.5606], ["Be", 0.9685, 0.9877, 0.5397], ["O", 0.7072, 0.0071, 0.7293], ["O", 0.3543, 0.3381, 0.6281], ["O", 0.0231, 0.9833, 0.8065], ["O", 0.3997, 0.7221, 0.8932], ["Ti", 0.465, 0.0208, 0.5596], ["O", 0.9285, 0.3316, 0.7782], ["O", 0.7135, 0.2111, 0.4885], ["Be", 0.8465, 0.6091, 0.6265], ["Be", 0.5344, 0.767, 0.9109], ["Be", 0.6159, 0.913, 0.7572], ["Ti", 0.2556, 0.6682, 0.8692], ["Ti", 0.151, 0.135, 0.9244], ["O", 0.3717, 0.3712, 0.4581], ["O", 0.7432, 0.3909, 0.8506], ["Ti", 0.0445, 0.7856, 0.6804], ["O", 0.011, 0.0542, 0.4917], ["O", 0.6048, 0.9478, 0.5781], ["O", 0.3432, 0.8351, 0.6653], ["Ti", 0.026, 0.4708, 0.5562], ["O", 0.2649, 0.0496, 0.7799], ["O", 0.7528, 0.9233, 0.8615], ["O", 0.6123, 0.168, 0.8785], ["Be", 0.8784, 0.428, 0.7395], ["Ti", 0.6514, 0.0146, 0.8975], ["Be", 0.4843, 0.3224, 0.7529], ["O", 0.9441, 0.8062, 0.8724], ["Ti", 0.157, 0.7472, 0.5481], ["Be", 0.9741, 0.6731, 0.8424], ["O", 0.8852, 0.8809, 0.4556]]}, "structure_after_r2scan": {"lattice_angstrom": [[10.88, 0.0, 0.0], [0.0, 10.88, 0.0], [0.0, 0.0, 30.598]], "sites_fractional": [["Si", 0.9784, 0.9861, 0.441], ["Si", 0.2664, 0.2768, 0.4361], ["Si", 0.9808, 0.4661, 0.4436], ["Si", 0.2629, 0.7661, 0.4411], ["Si", 0.4657, 0.9755, 0.4498], ["Si", 0.7626, 0.2661, 0.4428], ["Si", 0.4748, 0.4744, 0.4442], ["Si", 0.7813, 0.7671, 0.4474], ["Si", 0.1236, 0.3801, 0.3947], ["Si", 0.3765, 0.1213, 0.4012], ["Si", 0.1242, 0.8785, 0.3992], ["Si", 0.374, 0.6222, 0.4007], ["Si", 0.6205, 0.3741, 0.4], ["Si", 0.8697, 0.1262, 0.3986], ["Si", 0.6231, 0.8734, 0.4076], ["Si", 0.8776, 0.6212, 0.4025], ["Si", 0.9986, 0.2472, 0.3542], ["Si", 0.2503, 0.0016, 0.3552], ["Si", 0.9995, 0.748, 0.3561], ["Si", 0.2509, 0.505, 0.3536], ["Si", 0.5004, 0.2469, 0.3555], ["Si", 0.7441, 0.9959, 0.357], ["Si", 0.5024, 0.7504, 0.3578], ["Si", 0.7485, 0.5003, 0.3564], ["Si", 0.125, 0.125, 0.3111], ["Si", 0.375, 0.375, 0.3111], ["Si", 0.125, 0.625, 0.3111], ["Si", 0.375, 0.875, 0.3111], ["Si", 0.625, 0.125, 0.3111], ["Si", 0.875, 0.375, 0.3111], ["Si", 0.625, 0.625, 0.3111], ["Si", 0.875, 0.875, 0.3111], ["Si", 0.0, 0.0, 0.2667], ["Si", 0.25, 0.25, 0.2667], ["Si", 0.0, 0.5, 0.2667], ["Si", 0.25, 0.75, 0.2667], ["Si", 0.5, 0.0, 0.2667], ["Si", 0.75, 0.25, 0.2667], ["Si", 0.5, 0.5, 0.2667], ["Si", 0.75, 0.75, 0.2667], ["Si", 0.125, 0.375, 0.2222], ["Si", 0.375, 0.125, 0.2222], ["Si", 0.125, 0.875, 0.2222], ["Si", 0.375, 0.625, 0.2222], ["Si", 0.625, 0.375, 0.2222], ["Si", 0.875, 0.125, 0.2222], ["Si", 0.625, 0.875, 0.2222], ["Si", 0.875, 0.625, 0.2222], ["Si", 0.0, 0.25, 0.1778], ["Si", 0.25, 0.0, 0.1778], ["Si", 0.0, 0.75, 0.1778], ["Si", 0.25, 0.5, 0.1778], ["Si", 0.5, 0.25, 0.1778], ["Si", 0.75, 0.0, 0.1778], ["Si", 0.5, 0.75, 0.1778], ["Si", 0.75, 0.5, 0.1778], ["Si", 0.125, 0.125, 0.1333], ["Si", 0.375, 0.375, 0.1333], ["Si", 0.125, 0.625, 0.1333], ["Si", 0.375, 0.875, 0.1333], ["Si", 0.625, 0.125, 0.1333], ["Si", 0.875, 0.375, 0.1333], ["Si", 0.625, 0.625, 0.1333], ["Si", 0.875, 0.875, 0.1333], ["Si", 0.0009, 0.0027, 0.0893], ["Si", 0.2536, 0.2439, 0.0885], ["Si", 0.9989, 0.5026, 0.0882], ["Si", 0.2481, 0.7498, 0.0886], ["Si", 0.5038, 0.0008, 0.0887], ["Si", 0.7466, 0.2503, 0.0897], ["Si", 0.4985, 0.5039, 0.0891], ["Si", 0.7536, 0.7444, 0.0872], ["Si", 0.1214, 0.3684, 0.0475], ["Si", 0.3873, 0.1272, 0.0416], ["Si", 0.1293, 0.8824, 0.0448], ["Si", 0.3668, 0.6197, 0.0434], ["Si", 0.6299, 0.3837, 0.0459], ["Si", 0.8677, 0.1224, 0.046], ["Si", 0.626, 0.8721, 0.0447], ["Si", 0.8808, 0.6249, 0.0386], ["Si", 0.9779, 0.2621, 0.0046], ["Si", 0.2878, 0.9723, 0.0014], ["Si", 0.988, 0.7833, 0.9995], ["Si", 0.2569, 0.4704, 0.0015], ["Si", 0.4866, 0.2895, 0.0007], ["Si", 0.7691, 0.9783, 0.0004], ["Si", 0.4846, 0.7587, 0.0033], ["Si", 0.7759, 0.4691, 0.9965], ["O", 0.2751, 0.0796, 0.8709], ["Be", 0.3885, 0.5258, 0.6937], ["Be", 0.1997, 0.075, 0.7342], ["O", 0.5227, 0.4327, 0.8824], ["Be", 0.8938, 0.1852, 0.5668], ["Be", 0.7911, 0.7734, 0.8699], ["Be", 0.5329, 0.4593, 0.5319], ["O", 0.573, 0.7581, 0.6367], ["O", 0.8102, 0.3537, 0.6861], ["O", 0.5485, 0.2388, 0.7329], ["O", 0.0487, 0.1874, 0.9659], ["O", 0.3822, 0.8607, 0.9874], ["Ti", 0.4999, 0.3149, 0.5966], ["O", 0.1968, 0.5221, 0.6574], ["O", 0.7852, 0.726, 0.5945], ["O", 0.047, 0.8602, 0.5412], ["Be", 0.0764, 0.1687, 0.6745], ["O", 0.1098, 0.247, 0.8124], ["Ti", 0.3512, 0.9235, 0.884], ["O", 0.2023, 0.9676, 0.7023], ["O", 0.3338, 0.6446, 0.812], ["Ti", 0.9315, 0.9898, 0.8551], ["Be", 0.6593, 0.6312, 0.9353], ["Ti", 0.301, 0.5254, 0.6044], ["O", 0.3302, 0.9471, 0.5878], ["O", 0.7751, 0.5069, 0.7602], ["Be", 0.691, 0.2362, 0.5354], ["Be", 0.5845, 0.6186, 0.641], ["Be", 0.6731, 0.8338, 0.6121], ["Ti", 0.1917, 0.2606, 0.6076], ["O", 0.9118, 0.8746, 0.7032], ["O", 0.039, 0.4848, 0.4925], ["O", 0.095, 0.6921, 0.8064], ["O", 0.7605, 0.9524, 0.631], ["O", 0.7015, 0.5441, 0.6428], ["O", 0.5035, 0.0079, 0.7617], ["Be", 0.2688, 0.8398, 0.7131], ["O", 0.0376, 0.3015, 0.6454], ["O", 0.8704, 0.3679, 0.4531], ["O", 0.7581, 0.1566, 0.5716], ["O", 0.3403, 0.8318, 0.7575], ["O", 0.1808, 0.4717, 0.7688], ["Be", 0.5205, 0.3112, 0.6912], ["Ti", 0.7314, 0.5468, 0.8128], ["O", 0.0582, 0.7571, 0.9554], ["O", 0.1518, 0.7307, 0.7169], ["O", 0.2107, 0.2945, 0.9099], ["O", 0.052, 0.0649, 0.8862], ["O", 0.4347, 0.5887, 0.6488], ["Ti", 0.0888, 0.3332, 0.7595], ["O", 0.178, 0.1169, 0.6406], ["O", 0.958, 0.2969, 0.5417], ["O", 0.8338, 0.9349, 0.5466], ["Ti", 0.9035, 0.3081, 0.8373], ["Ti", 0.8191, 0.9986, 0.683], ["Be", 0.4384, 0.7432, 0.6498], ["O", 0.5668, 0.2777, 0.9554], ["Ti", 0.0821, 0.183, 0.52], ["Ti", 0.2342, 0.9451, 0.6388], ["O", 0.1706, 0.2292, 0.4735], ["O", 0.0046, 0.4462, 0.7138], ["O", 0.5594, 0.5899, 0.8095], ["O", 0.5217, 0.9257, 0.9076], ["Ti", 0.1442, 0.4487, 0.9023], ["Be", 0.7086, 0.411, 0.6581], ["Be", 0.9048, 0.2662, 0.6674], ["O", 0.1938, 0.836, 0.8838], ["Ti", 0.2014, 0.6377, 0.7679], ["O", 0.3799, 0.6165, 0.7316], ["O", 0.1333, 0.2003, 0.7219], ["O", 0.3698, 0.3774, 0.9878], ["O", 0.0001, 0.094, 0.5684], ["Be", 0.5802, 0.1075, 0.7409], ["O", 0.4837, 0.0244, 0.5003], ["O", 0.2576, 0.6663, 0.5801], ["O", 0.9998, 0.3869, 0.8766], ["O", 0.8734, 0.8771, 0.9878], ["O", 0.0993, 0.8486, 0.6319], ["O", 0.7229, 0.0331, 0.9529], ["O", 0.611, 0.3494, 0.5507], ["Ti", 0.4296, 0.4888, 0.8357], ["O", 0.0868, 0.6291, 0.8838], ["O", 0.3641, 0.8663, 0.458], ["O", 0.5516, 0.7037, 0.9593], ["O", 0.8775, 0.3614, 0.9837], ["O", 0.2, 0.7103, 0.486], ["O", 0.7118, 0.5022, 0.9482], ["O", 0.4208, 0.3968, 0.7082], ["Be", 0.7422, 0.0098, 0.5787], ["O", 0.2836, 0.5043, 0.8718], ["Be", 0.0642, 0.7687, 0.9066], ["O", 0.9464, 0.6412, 0.6598], ["O", 0.4346, 0.4707, 0.5699], ["O", 0.8414, 0.6619, 0.8337], ["Ti", 0.8634, 0.7695, 0.5445], ["O", 0.9954, 0.6429, 0.5492], ["O", 0.4838, 0.156, 0.5839], ["O", 0.9142, 0.4872, 0.604], ["O", 0.77, 0.7159, 0.4983], ["O", 0.3978, 0.9095, 0.8308], ["O", 0.1543, 0.4337, 0.5794], ["O", 0.5954, 0.7824, 0.7468], ["Be", 0.3787, 0.9607, 0.7821], ["Ti", 0.1608, 0.0915, 0.8258], ["Ti", 0.4633, 0.7116, 0.769], ["O", 0.4203, 0.369, 0.7989], ["O", 0.8624, 0.1551, 0.8494], ["Ti", 0.6343, 0.3365, 0.9051], ["O", 0.6759, 0.717, 0.8956], ["O", 0.533, 0.5229, 0.4892], ["O", 0.5907, 0.3288, 0.6479], ["O", 0.1769, 0.5046, 0.9578], ["Ti", 0.0357, 0.4841, 0.6572], ["O", 0.9281, 0.129, 0.6767], ["O", 0.2572, 0.0271, 0.9526], ["O", 0.2185, 0.1958, 0.5557], ["Be", 0.9698, 0.9822, 0.5385], ["O", 0.6894, 0.0211, 0.7211], ["O", 0.336, 0.3304, 0.623], ["O", 0.0259, 0.9932, 0.8076], ["O", 0.4001, 0.7322, 0.8917], ["Ti", 0.4688, 0.0044, 0.5597], ["O", 0.9219, 0.3312, 0.7747], ["O", 0.7131, 0.2109, 0.4878], ["Be", 0.8269, 0.6027, 0.6233], ["Be", 0.5385, 0.7719, 0.9098], ["Be", 0.6014, 0.9202, 0.7437], ["Ti", 0.254, 0.6836, 0.8659], ["Ti", 0.1606, 0.1431, 0.9243], ["O", 0.3683, 0.3708, 0.4573], ["O", 0.7574, 0.4017, 0.8473], ["Ti", 0.028, 0.7766, 0.6796], ["O", 0.0131, 0.0443, 0.49], ["O", 0.6094, 0.9298, 0.5754], ["O", 0.3397, 0.8276, 0.6664], ["Ti", 0.0065, 0.4624, 0.5519], ["O", 0.2629, 0.0594, 0.7791], ["O", 0.7579, 0.9296, 0.8631], ["O", 0.6293, 0.1827, 0.8811], ["Be", 0.8617, 0.4162, 0.7333], ["Ti", 0.6567, 0.024, 0.8987], ["Be", 0.4544, 0.3341, 0.7525], ["O", 0.9496, 0.815, 0.8752], ["Ti", 0.1395, 0.728, 0.54], ["Be", 0.988, 0.6903, 0.8443], ["O", 0.8859, 0.8744, 0.4549]]}, "definitions": "The barrier for holes is the channel's valence edge less the insulator's, and that for electrons is the insulator's conduction edge less the channel's. By our own rule, the glass's valence edge passes over one filled level for every 20 anions, which in oxides usually puts it 0.2 to 0.7 eV under the highest, and with nitrogen can put it further. Its conduction edge passes over up to as many empty levels that are spread over fewer than ten atoms.", "notes_on_the_results": {"why_null": "Most of this design's stacks have no gap, so charge can cross their interfaces and pin the line-up. The mean barriers are left null, as are those of each stack with no gap."}, "run_times": ["r²SCAN and HSE06 on the channel's crystal in our DFT code (8 atoms): 26 s on 16 vCPUs (Intel Xeon).", "melt, quench and vibrations of the glass with PET-MAD, 6 runs (120 atoms): 2,001 to 2,997 s each on 4 vCPUs (AMD EPYC, Intel Xeon).", "r²SCAN relaxation of the glass in our DFT code, 6 runs (120 atoms): 255 to 1,014 s each on 16 vCPUs (AMD EPYC, Intel Xeon).", "levels of the glass in our DFT code, once with HSE06 and twice with dielectric-dependent PBE0, 6 runs (120 atoms): 254 to 688 s each on 16 vCPUs (AMD EPYC, Intel Xeon).", "melt and quench of the insulator on the channel with PET-MAD, 10 runs (234 atoms): 1,028 to 6,361 s each on 16 vCPUs (AMD EPYC).", "r²SCAN relaxation of the stack in our DFT code, 10 runs (234 atoms): 130 to 381 s each on 16 vCPUs (AMD EPYC, Intel Xeon)."]}